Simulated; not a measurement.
{"formula": "Cs2Zn3NpF12", "space_group": "R-3m", "property": "relaxed structure and formation energy", "method": {"name": "r²SCAN+U (U = 1 eV on Np)", "program": "dft", "known_error": "On 18 oxides and halides of Np and Pu in our tests, each left out of the fit of its elements' energies, it missed measured formation enthalpies by 0.04 eV per atom on average, but, partly against estimated enthalpies, it put some halides 0.05 to 0.27 too low."}, "notes": ["A learned potential took the relaxation's first steps, and DFT finished it. No distortion of lower symmetry was looked for, except any that an order of spins or orbitals brings, so the crystal may be unstable against one.", "The values with spin–orbit coupling rest on a further run, with no atom moved and the spins started along c. All the others leave it out.", "The hull is built from a list of measured and predicted phases of these elements, in the same method. Most of those were relaxed by a learned potential and then loosely by DFT, which in a few left the potential's cell as it was.", "The energies of the metals with a U, and of O₂, F₂ and Cl₂, each have a shift that is fitted to measured formation enthalpies.", "In our tests on halides, partly against estimated enthalpies, the method favoured trivalent Np too much, by up to 0.25 eV per atom, which bears on the energy above the hull.", "A label such as F1 counts that element's sites, in the structure's order.", "The formation energy is relative to bcc Cs, hcp Zn, Np's fitted energy and F₂'s fitted energy.", "Our list of phases has no other structure of this formula, so none was compared.", "The moments on neptunium are the spins alone, without the orbital moment, which opposes the spin and is usually as large or larger. The real moments on neptunium, and their order, may be quite different, or they may vanish.", "Neptunium has no stable isotope, so this crystal is radioactive.", "The formation energy isn't corrected for spin–orbit coupling.", "In our tests on NpO₂ and PuO₂, the gap in r²SCAN+U was 0.9 to 1.4 eV too narrow (against the measured gaps in McCleskey et al., J. Appl. Phys. 113, 013515, 2013).", "r²SCAN+U can choose the wrong magnetic order, or give one to a crystal that really has none."], "caution": "Some of these results are doubtful; see the notes after them.", "structure": {"cell": {"a": 7.476, "c": 19.397}, "sites": [["Cs", "6c", 0, 0, 0.4009], ["Zn", "9d", 0.5, 0, 0.5], ["Np", "3a", 0, 0, 0], ["F", "18h", 0.1297, 0.8703, 0.1727], ["F", "18h", 0.1452, 0.8548, 0.9434]], "relaxed_in": "r²SCAN+U (U = 1 eV on Np)", "before_relaxation": {"source": "a calculated one from the Alexandria database", "space_group": "R-3m", "cell": {"a": 7.565, "c": 20.107}, "sites": [["Cs", "6c", 0, 0, 0.4014], ["Zn", "9d", 0.5, 0, 0.5], ["Np", "3a", 0, 0, 0], ["F", "18h", 0.1308, 0.8692, 0.1774], ["F", "18h", 0.1405, 0.8595, 0.9425]]}}, "values": {"formation_energy_eV_per_atom": -3.076, "energy_above_hull_meV_per_atom": 29, "band_gap_eV": 2.4, "gap_is_direct": true, "least_direct_gap_eV": 2.4, "density_g_per_cm3": 4.92, "volume_Å3_per_atom": 17.39, "magnetic_order": "ferromagnetic", "kind_of_order_is_decided_in_this_method": false, "net_moment_μB_per_formula_unit": 3.0, "band_gap_with_spin_orbit_eV": 2.36, "dimensions_of_bonding": 3, "is_polar": false, "nearest_neighbours_Å": {"Zn–F": 1.97, "Np–F": 2.18, "Cs–F": 3.2}, "neighbours": {"Cs": "15 F at 3.20 to 3.75 Å", "Zn": "6 F (4 at 1.97 and 2 at 2.15 Å) [ZnF₆ octahedron, angles 85 to 95°]", "Np": "6 F at 2.18 Å [NpF₆ octahedron, angles 83 to 97°]", "F1": "2 Zn at 1.97 Å (144° apart) and 2 Cs at 3.20 and 3.33 Å", "F2": "1 Zn at 2.15 Å, 1 Np at 2.18 Å and 3 Cs (1 at 3.43 and 2 at 3.75 Å)"}, "shortest_distances_of_other_pairs_Å": {"Zn–Zn": 3.74, "Cs–Cs": 3.85, "Zn–Np": 3.89}, "lowest_mixture_of_other_formulas": [{"formula": "CsNpF5", "space_group": "C2/c", "share_of_atoms": 0.389, "formation_energy_eV_per_atom": -3.748, "structure_is_by_analogy": true}, {"formula": "ZnF2", "space_group": "P4_2/mnm", "share_of_atoms": 0.333, "formation_energy_eV_per_atom": -2.605, "structure_is_from": "the Materials Project"}, {"formula": "CsZnF3", "space_group": "R-3m", "share_of_atoms": 0.278, "formation_energy_eV_per_atom": -2.805, "structure_is_from": "our own calculations"}], "energy_above_that_mixture_meV_per_atom": 29}, "notes_on_the_results": {"notes": ["Through its 6 F, Zn shares corners with 4 Zn (Zn–F–Zn 144°) and 2 Np. Through its 6 F, Np shares corners with 6 Zn. That count leaves out Cs.", "The magnetic order is undecided, since the lowest states are too close to rank with confidence. The spins lie 7.5 Å or more apart and hardly couple, so they would be paramagnetic at all but the lowest temperatures.", "Occupations of the f shells' natural orbitals, out of 1 for each spin, with U = 1 eV on Np: Np, majority 1.00 × 3, 0.12, 0.11 × 2, 0.00 and minority 0.10, 0.09 × 2, 0.04, 0.03 × 2, 0.00. These 5f orbitals are found without spin–orbit coupling, which would mix them, so the real states are combinations of them.", "The electrons with a U may settle in several states, and this is the lowest that a search found in this cell.", "The band gap is direct, at the zone-boundary point k = (0, 0, 1.5). Both edges of the gap belong to the majority spin. The conduction bands are as low at the zone-boundary point k = (0, 0.5, 1), to within 0.01 eV. Here k is in the reciprocal axes of the conventional cell."]}, "run_times": {"relaxation_and_ground_state": ["The learned potential PET-OMat, first guess at the structure, which DFT may not use (18 atoms): 9 s on 4 vCPUs (AMD EPYC).", "r²SCAN+U single point, 8 runs (18 atoms): from 15 s (16 k-points, spin-polarised, light settings) to 61 s (4×4×4 k-mesh, spin-polarised, light settings) on 4 vCPUs (Intel Xeon), summing to 5.2 min.", "r²SCAN+U single point, 6 runs (spin-polarised): from 16 s (36 atoms, 25 k-points, light settings) to 77 s (36 atoms, 64 k-points) on 16 vCPUs (Intel Xeon), summing to 4.2 min.", "r²SCAN+U search for the lowest filling of the orbitals, 2 runs (18 atoms, 2×2×2 k-mesh, spin-polarised, light settings): 16 s to 2.1 min each on 4 vCPUs (Intel Xeon).", "r²SCAN+U relaxation (18 atoms, 3×3×3 k-mesh, spin-polarised, 9 steps): 68 s on 16 vCPUs (Intel Xeon).", "r²SCAN+U single point with band energies, 2 runs (18 atoms, 128 k-points, spin-polarised): 25 s (bands at 32 k-points) and 26 s (bands at 14 k-points) on 16 vCPUs (Intel Xeon).", "r²SCAN+U single point with band energies (18 atoms, 25 k-points, bands at 13 k-points, spin-polarised): 53 s on 4 vCPUs (Intel Xeon).", "r²SCAN+U+SOC single point with band energies (18 atoms, 25 k-points, bands at 13 k-points): 72 s on 16 vCPUs (Intel Xeon).", "Together these used 2.5 vCPU-hours."]}}